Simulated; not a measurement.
{"formula": "Ti3SiC2", "space_group": "P6_3/mmc", "property": "relaxed structure and ground state", "method": {"name": "r²SCANh", "program": "dft", "in_general": "The crystal is relaxed with density functional theory in a plane-wave PAW code, using r²SCANh, a hybrid of r²SCAN with a tenth of exact exchange, with spin. DFT starts from a learned potential's guess (PET-MAD or PET-OMat) where that lies near the starting structure, and from the starting structure too where the guess goes far. A few collinear magnetic orders are tried wherever a moment survives, and the relaxation keeps the starting symmetry unless such an order lowers it. All this is at 0 K, for perfectly ordered crystals, without zero-point energy, spin–orbit coupling, a Hubbard U or long-range dispersion forces. Here r²SCAN relaxes each crystal first and searches its magnetic orders. r²SCANh then relaxes it again on a coarser k-mesh, and its energy is corrected to the usual mesh by the change that r²SCAN shows between the two. That leaves an error of about 2 meV per atom in an insulator, and up to 20 in a metal. Where both functionals give a crystal no moments and a gap of over 0.15 eV, and r²SCAN shows that the coarser mesh displaces its structure, that is corrected in the same way."}, "notes": ["r²SCANh began from r²SCAN's result, and ran on a coarser k-mesh. Its energy is corrected to the usual mesh by the change that r²SCAN shows between the two, which in a metal leaves it uncertain by 5 to 20 meV per atom."], "values": {"volume_Å3_per_atom": 11.9, "density_g_per_cm3": 4.55, "band_gap_eV": 0.0, "magnetic_order": "none"}, "structure": {"cell": {"a": 3.057, "c": 17.637}, "sites": [["Ti", "2a", 0, 0, 0], ["Ti", "4f", "1/3", "2/3", 0.1352], ["Si", "2b", 0, 0, 0.25], ["C", "4f", "1/3", "2/3", 0.5725]], "relaxed_in": "r²SCANh", "starting_structure": "a measured one from the Crystallography Open Database", "before_relaxation": {"space_group": "P6_3/mmc", "cell": {"a": 3.058, "c": 17.623}, "sites": [["Ti", "2a", 0, 0, 0], ["Ti", "4f", "1/3", "2/3", 0.1355], ["Si", "2b", 0, 0, 0.25], ["C", "4f", "1/3", "2/3", 0.5722]]}}, "measured": ["Measured at an unlisted temperature: a = 3.058 Å and c = 17.623 Å (Kisi et al., Journal of Physics and Chemistry of Solids, 1998; COD 9009647). The relaxed volume is the same. In the measured cell, the relaxed fractional coordinates put every atom within 0.01 Å of its measured place."], "notes_on_the_results": {"notes": ["Relaxed Ti₃SiC₂: space group P6_3/mmc, 12 atoms in the primitive cell, 11.90 Å³ per atom, 4.55 g/cm³", "Neighbours: Ti1 has 6 C at 2.18 Å and 12 Ti (6 at 2.97 and 6 at 3.06 Å) [TiC₆ octahedron]. Ti2 has 3 C at 2.08 Å, 3 Si at 2.69 Å and 9 Ti (3 at 2.97 and 6 at 3.06 Å). Si has 6 Ti at 2.69 Å. C has 6 Ti (3 at 2.08 and 3 at 2.18 Å) [CTi₆ octahedron, angles 88 to 94°]. The shortest Si–Si distance is 3.06 Å.", "Formation energy: −0.968 eV per atom, from hcp Ti (space group P6_3/mmc), Si (space group Fd-3m) and graphite (space group P6_3/mmc).", "Magnetism: no moments. No lower state with moments came from a search in r²SCAN, or from a start with high spins in r²SCANh.", "r²SCAN had relaxed the crystal to 12.01 Å³ per atom.", "Band gap (r²SCANh): none, so it is a metal."]}, "run_times": {"this_calculation": ["r²SCAN single point, 7 runs (12 atoms): from 3 s (128 k-points) to 25 s (288 k-points, spin-polarised, light settings) on 4 vCPUs, summing to 78 s.", "r²SCAN relaxation (12 atoms, 432 k-points, 6 steps): 11 s on 16 vCPUs (Intel Xeon).", "r²SCANh single point, 3 runs (12 atoms, 128 k-points): from 25 s to 2.5 min (spin-polarised) on 16 vCPUs, summing to 4.5 min.", "r²SCANh relaxation (12 atoms, 128 k-points, 5 steps): 2.3 min on 16 vCPUs (Intel Xeon).", "Together these used 1.9 vCPU-hours."]}}